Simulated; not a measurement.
{"formula": "Zn3BeS4", "space_group": "P-43m", "property": "lattice thermal conductivity", "of": {"temperature_K": 600}, "method": {"name": "the phonons' Boltzmann equation with three-phonon, four-phonon and isotope scattering, and wave-like tunnelling between branches, on forces from r²SCAN", "program": "The DFT code, phono3py 4.13 and FourPhonon 1.3, with our own scripts for the force constants", "known_error": "In our test of r²SCAN near 300 K on 44 crystals that are bonded in three dimensions, it lay typically 13% above single crystals' measured values and 50% above polycrystals', and one in ten was off by a factor of 2."}, "notes": ["Zn and Be are ordered here on sites with like surroundings, over which a real sample may mix them at random. The conductivity is the ordered model's. Scattering by disorder is left out, so the disordered alloy's may be several times lower, above all where it mixes unlike masses.", "The conductivity is a mean over directions, for the perfect lattice as it is at 0 K, whether or not that survives to this temperature.", "The force constants were fitted to the forces in 78 randomly displaced supercells, with Born charges found by perturbation theory with r²SCAN.", "The strongest bonds set the cubic forces' share, which says little of a loosely held atom.", "The carriers' medians are weighted by the heat that each mode carries, and that of the free path needn't be the product of the other two. These medians follow whichever modes still carry the heat, so more scattering can raise them.", "Branches are counted from the lowest at each wavevector.", "The phonons' mesh has 1,331 wavevectors, and a listed mode's share of the heat is that of all its equivalent wavevectors together. The modes nearest Γ also stand for the longer waves that the mesh misses, so their shares, and those of the lowest frequencies, depend on the mesh. The four-phonon rates are sampled at random, so the lifetime and share of a mode that is scattered mostly that way can be far off.", "Tunnelling between branches is in the conductivity, and is left out of the shares of the heat and of the medians.", "Wavevectors q are in the reciprocal axes of the conventional cell.", "The remaining notes are on the crystal's structure and ground state.", "The gap in r²SCAN is typically 20 to 30% too narrow, by our tests."], "structure": {"cell": {"a": 5.26}, "sites": [["Zn", "3c", 0, 0.5, 0.5], ["Be", "1a", 0, 0, 0], ["S", "4e", 0.2356, 0.2356, 0.2356]], "relaxed_in": "r²SCAN", "starting_structure": "a calculated one from the Alexandria database"}, "values": {"conductivity_W_per_m_K": 7.8, "isotopically_pure_conductivity_W_per_m_K": 8.1, "conductivity_in_100_nm_grains_W_per_m_K": 4.3, "frequency_below_which_heat_is_carried_in_100_nm_grains_cm-1": {"50%": 74, "90%": 125}, "percent_of_heat_by_the_lowest_three_branches_in_100_nm_grains": 75, "lattice_thermal_diffusivity_mm2_per_s": 3.6, "isochoric_heat_capacity_MJ_per_m3_K": 2.19, "heat_carriers": {"median_free_path_nm": 66, "median_speed_km_per_s": 3.0, "median_lifetime_ps": 20, "percent_of_heat_capacity_that_carries_half_the_heat": 0.6}, "frequency_below_which_heat_is_carried_cm-1": {"50%": 57, "90%": 114}, "percent_of_heat_by_frequency_cm-1": {"0 to 40": 31, "40 to 60": 21, "60 to 80": 22, "80 to 100": 13, "100 to 120": 6, "120 to 140": 5, "over 140": 3}, "percent_of_heat_by_branch": {"1": 32, "2": 24, "3": 29, "4": 2, "5": 1, "6": 4, "7 to 24": 7}, "modes_that_carry_the_most_heat": [{"branch": 3, "at": "q = (1/11, 0, 0)", "equivalent_wavevectors": 6, "frequency_cm-1": 32, "speed_km_per_s": 5.5, "lifetime_ps": 95, "percent_of_heat": 8.9}, {"branch": 3, "at": "q = (1/11, 1/11, 0)", "equivalent_wavevectors": 12, "frequency_cm-1": 49, "speed_km_per_s": 5.8, "lifetime_ps": 37, "percent_of_heat": 6.6}, {"branch": 1, "at": "q = (1/11, 1/11, 0)", "equivalent_wavevectors": 12, "frequency_cm-1": 21, "speed_km_per_s": 2.6, "lifetime_ps": 140, "percent_of_heat": 5.0}, {"branch": 3, "at": "q = (2/11, 1/11, 0)", "equivalent_wavevectors": 24, "frequency_cm-1": 74, "speed_km_per_s": 5.2, "lifetime_ps": 21, "percent_of_heat": 4.8}, {"branch": 2, "at": "q = (1/11, 0, 0)", "equivalent_wavevectors": 6, "frequency_cm-1": 21, "speed_km_per_s": 3.6, "lifetime_ps": 120, "percent_of_heat": 4.6}, {"branch": 1, "at": "q = (1/11, 0, 0)", "equivalent_wavevectors": 6, "frequency_cm-1": 21, "speed_km_per_s": 3.6, "lifetime_ps": 120, "percent_of_heat": 4.6}, {"branch": 1, "at": "q = (2/11, 1/11, 0)", "equivalent_wavevectors": 24, "frequency_cm-1": 38, "speed_km_per_s": 3.3, "lifetime_ps": 37, "percent_of_heat": 3.4}, {"branch": 3, "at": "q = (2/11, 1/11, 1/11)", "equivalent_wavevectors": 24, "frequency_cm-1": 84, "speed_km_per_s": 5.2, "lifetime_ps": 12, "percent_of_heat": 2.8}], "heat_capacity_weighted_anharmonic_linewidth_percent_of_frequency": 2.1, "cubic_forces_at_classical_thermal_displacements_percent_of_harmonic": 26, "four_phonon_percent_of_heat_carrying_phonons_scattering": 17, "tunnelling_percent_of_conductivity": 3}, "ground_state": {"method": "r²SCAN", "program": "dft", "energy_above_hull_meV_per_atom": 20, "magnetic_order": "none"}, "notes_on_the_results": {"notes": ["The conductivity would be 22% higher without four-phonon scattering, and 1% lower in the relaxation-time approximation.", "Our own correction for the longest sound waves, which phono3py's mesh samples poorly, gives 14% of the conductivity.", "The grains' walls are taken to scatter every phonon. The conductivity in grains includes 0.19 W/(m K) of tunnelling, which was calculated again with the walls' scattering added to the modes' widths.", "By the fitted force constants, the lowest optical mode at Γ is 98 cm⁻¹, with 83% of its kinetic energy on Zn and 17% on S; and the lowest mode of the waves that double the cell, at R, is 78 cm⁻¹, with 76% of its kinetic energy on Zn and 24% on S. A mode can be low because its atoms are heavy, so these shares needn't show which atom is held most loosely.", "A separate calculation of its harmonic spectrum, by frozen waves, found no imaginary mode at its own wavevectors."]}, "run_times": {"this_property": ["Drawing of randomly displaced supercells: 1 s on 4 vCPUs (AMD EPYC).", "r²SCAN single point, 56 runs: from 6 s (32 atoms, 16 k-points) to 15 s (40 atoms, 16 k-points) on 16 vCPUs, summing to 8.0 min.", "r²SCAN single point, 26 runs: from 9 s (24 atoms, 16 k-points) to 17 s (24 atoms, 24 k-points) on 4 vCPUs (AMD EPYC), summing to 6.2 min.", "r²SCAN DFPT permittivity and Born charges with their ground state (8 atoms, 54 k-points, further k-points of its own for the field's response): 13 s on 4 vCPUs (AMD EPYC).", "phono3py and FourPhonon, phonon Boltzmann transport with three-phonon scattering and randomly sampled four-phonon processes, after a fit of force constants to given forces (8 atoms, 1,331 three-phonon q-points): 99 s on 16 vCPUs (AMD EPYC).", "Together these used 3.0 vCPU-hours."]}}